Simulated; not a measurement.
{"formula": "HfMo3Fe8", "space_group": "P3m1", "property": "relaxed structure and formation energy", "method": {"name": "r²SCAN", "program": "dft", "known_error": "On magnetic metals in our tests, it missed measured formation enthalpies by 0.08 eV per atom and volumes by 2% on average. Its competing phases and elements may have used any of our builds. Put on one zero, their energies agreed within 0.13 meV per atom in nine of ten, but about one magnetic run in fifty ended in another state."}, "notes": ["A learned potential took the relaxation's first steps, and DFT finished it. No distortion of lower symmetry was looked for, except any that an order of spins or orbitals brings, so the crystal may be unstable against one.", "The values with spin–orbit coupling rest on a further run, with no atom moved and the spins started along c. All the others leave it out.", "The hull is built from a list of measured and predicted phases of these elements, in the same method. Most of those were relaxed by a learned potential and then loosely by DFT, which in a few left the potential's cell as it was.", "In our tests the cohesive energies of 22 transition metals missed by 0.4 eV per atom on average, and a compound carries its elements' errors in proportion.", "The states at the Fermi level are averaged over about 0.1 eV.", "A label such as Mo1 counts that element's sites, in the structure's order.", "The formation energy is relative to hcp Hf, bcc Mo and ferromagnetic bcc Fe.", "Our list of phases has no other structure of this formula, so none was compared.", "r²SCAN puts the magnetic metals Cr, Fe and Co too low in energy beside many of their compounds, so one that has been made can seem unstable, most of all where that element is among its competing phases. In our tests, the formation energies of CoSb, Co₂P, Zr₂Co, HfCo₂, FeGe, FeSi and Cr₃Si lay about 0.1 to 0.2 eV per atom above measured ones, but those of Pt's alloys with Cr or Fe (CrPt₃, FePt, FePt₃ and Fe₃Pt) lay about as far below.", "r²SCAN can give a metal moments that are too large, or that the real one lacks, and can choose the wrong order."], "structure": {"cell": {"a": 4.851, "c": 7.912}, "sites": [["Hf", "1a", 0, 0, 0], ["Mo", "1a", 0, 0, 0.3883], ["Mo", "1b", "1/3", "2/3", 0.4979], ["Mo", "1b", "1/3", "2/3", 0.8686], ["Fe", "1c", "2/3", "1/3", 0.4374], ["Fe", "1c", "2/3", "1/3", 0.9363], ["Fe", "3d", 0.4976, 0.5024, 0.1911], ["Fe", "3d", 0.8353, 0.1647, 0.6854]], "relaxed_in": "r²SCAN", "before_relaxation": {"source": "a calculated one from the Alexandria database", "space_group": "P3m1", "cell": {"a": 4.741, "c": 7.831}, "sites": [["Hf", "1a", 0, 0, 0], ["Mo", "1a", 0, 0, 0.3795], ["Mo", "1b", "1/3", "2/3", 0.4947], ["Mo", "1b", "1/3", "2/3", 0.8492], ["Fe", "1c", "2/3", "1/3", 0.4366], ["Fe", "1c", "2/3", "1/3", 0.9352], ["Fe", "3d", 0.4967, 0.5033, 0.1874], ["Fe", "3d", 0.8357, 0.1643, 0.6836]]}}, "values": {"formation_energy_eV_per_atom": 0.06, "energy_above_hull_meV_per_atom": 126, "cohesive_energy_eV_per_atom": 4.99, "band_gap_eV": 0.0, "states_at_fermi_level_per_eV_per_atom": 0.63, "unenhanced_sommerfeld_coefficient_mJ_per_K2_per_mol_of_atoms": 1.49, "density_g_per_cm3": 9.4, "volume_Å3_per_atom": 13.44, "magnetic_order": "ferromagnetic", "kind_of_order_is_decided_in_this_method": true, "net_moment_μB_per_formula_unit": 20.62, "formation_energy_with_spin_orbit_eV_per_atom": 0.058, "band_gap_with_spin_orbit_eV": 0.0, "states_at_fermi_level_with_spin_orbit_per_eV_per_atom": 0.65, "dimensions_of_bonding": 3, "is_polar": true, "nearest_neighbours_Å": {"Fe–Fe": 2.39, "Mo–Fe": 2.73, "Hf–Fe": 2.85}, "neighbours": {"Hf": "12 Fe (6 at 2.85 and 6 at 2.86 Å) and 4 Mo (3 at 2.99 and 1 at 3.07 Å)", "Mo1": "12 Fe (3 at 2.73, 3 at 2.83 and 6 at 2.88 Å), 3 Mo at 2.93 Å and 1 Hf at 3.07 Å", "Mo2": "12 Fe (3 at 2.79 and 9 at 2.84 Å) and 4 Mo at 2.93 Å", "Mo3": "12 Fe (6 at 2.83, 3 at 2.85 and 3 at 2.90 Å), 1 Mo at 2.93 Å and 3 Hf at 2.99 Å", "Fe1": "6 Fe (3 at 2.41 and 3 at 2.42 Å) and 6 Mo (3 at 2.83 and 3 at 2.84 Å) [icosahedron]", "Fe2": "6 Fe (3 at 2.44 and 3 at 2.47 Å), 3 Hf at 2.85 Å and 3 Mo at 2.85 Å [icosahedron]", "Fe3": "6 Fe at 2.39 to 2.47 Å, 4 Mo (1 at 2.79, 2 at 2.88 and 1 at 2.90 Å) and 2 Hf at 2.86 Å [icosahedron]", "Fe4": "6 Fe at 2.40 to 2.45 Å, 5 Mo (1 at 2.73, 2 at 2.83 and 2 at 2.84 Å) and 1 Hf at 2.85 Å [icosahedron]"}, "lowest_mixture_of_other_formulas": [{"formula": "HfFe5", "space_group": "F-43m", "share_of_atoms": 0.5, "formation_energy_eV_per_atom": -0.133, "structure_is_by_analogy": true}, {"formula": "Fe", "share_of_atoms": 0.25}, {"formula": "Mo", "share_of_atoms": 0.25}], "energy_above_that_mixture_meV_per_atom": 126}, "run_times": {"relaxation_and_ground_state": ["The learned potential PET-OMat, first guess at the structure, which DFT may not use (12 atoms): 10 s on 4 vCPUs (AMD EPYC).", "r²SCAN single point, 12 runs (12 atoms): from 16 s (243 k-points, light settings) to 36 s (243 k-points, spin-polarised, light settings) on 4 vCPUs (AMD EPYC), summing to 5.4 min.", "r²SCAN single point, 14 runs (spin-polarised): from 16 s to 63 s (both of those: 24 atoms, 144 k-points, light settings) on 16 vCPUs (AMD EPYC), summing to 6.7 min.", "r²SCAN relaxation, 4 runs (spin-polarised): from 21 s (12 atoms, 288 k-points, 6 steps) to 34 s (24 atoms, 144 k-points, 6 steps) on 16 vCPUs (AMD EPYC), summing to 1.9 min.", "r²SCAN single point with band energies (12 atoms, 800 k-points, bands at 190 k-points, spin-polarised): 44 s on 16 vCPUs (AMD EPYC).", "r²SCAN single point with density of states (12 atoms, 144 k-points, 1,152-point k-mesh for the density of states, spin-polarised): 19 s on 16 vCPUs (AMD EPYC).", "r²SCAN+SOC single point with density of states (12 atoms, 144 k-points, 1,152-point k-mesh for the density of states): 76 s on 16 vCPUs (AMD EPYC).", "Together these used 3.3 vCPU-hours."]}}